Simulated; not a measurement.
{"formula": "Hf4Pd3Pt", "space_group": "Pm", "property": "electric field gradients and quadrupole couplings", "method": {"name": "r²SCAN", "program": "our DFT code", "known_error": "These runs use's own PAW data, which differ from the ground state's."}, "notes": ["The gradients are for atoms at rest. Vzz is the tensor's principal value of largest size. A coupling is the size of eQVzz/h, for the isotope's tabulated quadrupole moment Q (Stone, IAEA, INDC(NDS)-0833, 2021). A site's number counts its element's sites in the structure's order.", "Spin–orbit coupling is left out, which can move the gradients at and beside Hf and Pt. In our tests it moved some heavy elements' by next to nothing, and Bi's in Bi₂Se₃ by over half.", "We haven't compared a gradient at Pt with measurement, so the known error doesn't cover it."], "caution": "Some of these results are doubtful; see the notes after them.", "structure": {"cell": {"a": 5.394, "b": 4.401, "c": 6.246, "beta": 90}, "sites": [["Hf", "1a", 0, 0, 0], ["Hf", "1a", 0.1996, 0, 0.4951], ["Hf", "1b", 0.4921, 0.5, 0.8511], ["Hf", "1b", 0.7055, 0.5, 0.3512], ["Pd", "1a", 0.5147, 0, 0.1286], ["Pd", "1a", 0.689, 0, 0.633], ["Pd", "1b", 0.0039, 0.5, 0.7217], ["Pt", "1b", 0.1925, 0.5, 0.2196]], "relaxed_in": "r²SCAN", "starting_structure": "a guess, made by putting other elements into another crystal's structure, and relaxing or resizing it with learned potentials"}, "values": {"sites": {"Hf1": {"Vzz_1e21_V_per_m2": 16.6, "asymmetry": 0.66, "isotope": "177Hf", "quadrupole_coupling_size_MHz": 1356, "highest_NQR_line_MHz": 277}, "Hf2": {"Vzz_1e21_V_per_m2": 15.5, "asymmetry": 0.62, "isotope": "177Hf", "quadrupole_coupling_size_MHz": 1261, "highest_NQR_line_MHz": 259}, "Hf3": {"Vzz_1e21_V_per_m2": 17.6, "asymmetry": 0.92, "isotope": "177Hf", "quadrupole_coupling_size_MHz": 1432, "highest_NQR_line_MHz": 279}, "Hf4": {"Vzz_1e21_V_per_m2": -15.6, "asymmetry": 0.67, "isotope": "177Hf", "quadrupole_coupling_size_MHz": 1269, "highest_NQR_line_MHz": 259}, "Pd1": {"Vzz_1e21_V_per_m2": 9.71, "asymmetry": 0.08, "isotope": "105Pd", "quadrupole_coupling_size_MHz": 155, "highest_NQR_line_MHz": 46.4}, "Pd2": {"Vzz_1e21_V_per_m2": 10.0, "asymmetry": 0.08, "isotope": "105Pd", "quadrupole_coupling_size_MHz": 160, "highest_NQR_line_MHz": 47.9}, "Pd3": {"Vzz_1e21_V_per_m2": 9.76, "asymmetry": 0.34, "isotope": "105Pd", "quadrupole_coupling_size_MHz": 156, "highest_NQR_line_MHz": 45.7}, "Pt": {"Vzz_1e21_V_per_m2": 28.2, "asymmetry": 0.0, "Vzz_axis": "at 88° to its shortest bond (to Hf)"}}}, "ground_state": {"method": "r²SCAN", "program": "our DFT code", "energy_above_hull_meV_per_atom": 12, "magnetic_order": "none"}, "notes_on_the_results": {"notes": ["By Löwdin's projections in our DFT code, Pt's d orbitals hold 8.83 electrons, and dxy + dx²−y² − (dxz + dyz)/2 − dz² is −0.05, with z along the axis of Vzz. These counts move charge from anions to cations, so they compare only between sites with like neighbours, and to about 0.03 electron. A positive imbalance makes Vzz more positive, but uneven p orbitals, which aren't counted, often outweigh it.", "The gradient at Pd1, Pd2, Pd3 and Pt is what is left of large parts that cancel. In our repeats of gradients over 0.3 × 10²¹ V/m² that passed our other checks, our DFT code's and VASP's sizes differed by over a quarter at 3 of 36 sites of Pd.", "At Hf1, Hf2, Hf3, Hf4, Pd1, Pd2 and Pd3, a coarser mesh of k-points may change the gradient by up to a quarter, or by 0.04 × 10²¹ V/m² where it is small.", "Where the asymmetry is near 1, Vzz's sign and axis say little."]}, "run_times": {"this_property": ["Our DFT code, r²SCAN single point with electric field gradients (8 atoms, 2,574 k-points): 2.9 min on 16 vCPUs (Intel Xeon).", "Our DFT code, r²SCAN single point with electric field gradients on a coarser k-mesh as a check (8 atoms, 1,200 k-points): 3.2 min on 4 vCPUs (Intel Xeon).", "Our DFT code, r²SCAN single point (8 atoms, 576 k-points): 33 s on 16 vCPUs (AMD EPYC).", "Together these used 67 vCPU-minutes."]}}